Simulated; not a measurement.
{"formula": "Sr2Cu2GaAlO7", "space_group": "Ima2", "property": "a calculation that gave no result", "of": {"calculation": "magnetocrystalline anisotropy", "settings": {"functional": "r2SCAN", "self-consistent": false}}, "method": {"name": "magnetocrystalline anisotropy, for the crystal as relaxed in r²SCAN+U (U = 3 eV on Cu)", "program": "dft"}, "notes": ["The remaining notes are on the crystal's structure and ground state.", "In our tests on ten oxides and oxychlorides of divalent Cu, the gap in r²SCAN with a U missed measured ones by 0.4 eV on average, and was from 1.0 too narrow to 0.4 too wide.", "r²SCAN+U can choose the wrong magnetic order, or give one to a crystal that really has none."], "structure": {"cell": {"a": 22.707, "b": 5.362, "c": 5.274}, "sites": [["Sr", "8c", 0.1492, 0.0143, 0], ["Cu", "8c", 0.0601, 0.5011, 0.009], ["Ga", "4b", 0.25, 0.5695, 0.9595], ["Al", "4a", 0, 0, 0.0087], ["O", "4b", 0.25, 0.6096, 0.604], ["O", "8c", 0.054, 0.1785, 0.1875], ["O", "8c", 0.0547, 0.677, 0.3327], ["O", "8c", 0.1738, 0.0329, 0.5209]], "relaxed_in": "r²SCAN+U (U = 3 eV on Cu)", "starting_structure": "a calculated one from the Alexandria database"}, "ground_state": {"method": "r²SCAN+U", "program": "dft", "energy_above_hull_meV_per_atom": 74, "magnetic_order": "antiferromagnetic"}, "notes_on_the_results": {"notes": ["The anisotropy is not settled, since the spins' response to spin–orbit coupling could not be solved in second variation. Self-consistent runs, which don't need that response, weren't made."]}, "run_times": {"this_calculation": ["r²SCAN single point with force-theorem magnetic anisotropy, stopped by an error (26 atoms, 35 k-points, spin-polarised): 1.9 min on 16 vCPUs (AMD EPYC).", "r²SCAN single point (26 atoms, 35 k-points, spin-polarised): 48 s on 16 vCPUs (AMD EPYC).", "pymatgen, Ewald sums of magnetic dipoles: 1 s on 4 vCPUs (AMD EPYC).", "Together these used 44 vCPU-minutes."]}}